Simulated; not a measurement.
{"formula": "Li2SrNpBr8", "space_group": "P-1", "property": "Mössbauer parameters", "of": {"nucleus": "237Np"}, "method": {"name": "r²SCAN", "program": "dft", "known_error": "In our tests its isomer shifts missed 6 measured ones by 6 mm/s on average, of a range of 92."}, "notes": ["The parameters are for atoms at rest. They are calculated with harder PAW data than usual. Velocities are for the γ ray of 59.54 keV. They are calculated without the U, on the structure and in the magnetic order that r²SCAN+U gave. The coupling is eQVzz, for the ground level's tabulated quadrupole moment Q of +3886 mb (Stone, IAEA, INDC(NDS)-0833, 2021).", "The isomer shift is against NpAl₂, from the density at the nucleus by a straight line that is fitted to the measured shifts of 6 sites. So few sites, of which only one is in a metal, make the known error itself unsure. The one of Np(VI) was missed by 16 mm/s when it was left out of the fit. We haven't compared this nucleus's calculated couplings with measured ones.", "Spin–orbit coupling is left out, which can move the gradients at and beside Np. In our tests it moved some heavy elements' by next to nothing, and Bi's in Bi₂Se₃ by over half.", "The gradients are those of the magnetic state, whose order, uneven filling of the orbitals or slight distortion can give a site a gradient or an asymmetry that the structure's symmetry forbids.", "The remaining notes are on the crystal's structure and ground state.", "The ground state's moments on neptunium are the spins alone, without the orbital moments that spin–orbit coupling brings. The real moments on neptunium, and their order, may be quite different, or they may vanish.", "r²SCAN+U can choose the wrong magnetic order, or give one to a crystal that really has none."], "caution": "The crystal's structure or ground state is in some doubt; see the notes after the results.", "values": {"sites": {"Np": {"isomer_shift_mm_per_s": -1, "quadrupole_coupling_mm_per_s": null}}}, "structure": {"cell": {"a": 6.89, "b": 7.108, "c": 8.89, "alpha": 71.56, "beta": 89.7, "gamma": 78.99}, "sites": [["Li", "2i", 0.4624, 0.3555, 0.1748], ["Sr", "1a", 0, 0, 0], ["Np", "1b", 0, 0, 0.5], ["Br", "2i", 0.1095, 0.2525, 0.208], ["Br", "2i", 0.123, 0.2274, 0.6686], ["Br", "2i", 0.3678, 0.7544, 0.5483], ["Br", "2i", 0.4044, 0.7334, 0.0609]], "relaxed_in": "r²SCAN+U (U = 1 eV on Np)", "starting_structure": "a calculated one from the Alexandria database"}, "ground_state": {"method": "r²SCAN+U", "program": "dft", "energy_above_hull_meV_per_atom": 39, "magnetic_order": "ferromagnetic", "kind_of_order_is_decided_in_this_method": false}, "notes_on_the_results": {"notes": ["At Np the calculation gives a quadrupole coupling eQVzz of +25.39 mm/s, from Vzz = +13.0 at 87° to its shortest bond (to Br) and η = 0.32, with Vzz in 10²¹ V/m².", "No quadrupole coupling is given as a value, since the f shell may be partly filled, and this calculation can't be relied on for which of its orbitals are filled.", "No hyperfine field is given, since at Np it usually comes mostly from the 5f electrons' orbital moment, which needs spin–orbit coupling.", "The remaining notes are on the crystal's structure and ground state.", "The magnetic order is undecided, since the lowest states are too close to rank with confidence.", "The electrons with a U may settle in several states, and this is the lowest that a search found in this cell."]}, "run_times": {"this_property": ["r²SCAN single point (12 atoms, 24 k-points, spin-polarised): 65 s on 4 vCPUs (Intel Xeon).", "r²SCAN single point (12 atoms, 120 k-points, spin-polarised): 44 s on 16 vCPUs (Intel Xeon).", "r²SCAN single point with electric field gradients (12 atoms, 120 k-points, spin-polarised, 800 eV cutoff): 3.8 min on 16 vCPUs (Intel Xeon).", "Together these used 76 vCPU-minutes."]}}